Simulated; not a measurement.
{"formula": "Cs3Al2F9", "space_group": "P6_3/mmc", "property": "orbital make-up of the electronic states", "method": {"name": "r²SCAN, with Löwdin's projections of the states", "program": "our DFT code", "known_error": "In our tests on 61 crystals, our DFT code and VASP agreed within 0.05 eV on a centre and 1 point on a share nine times in ten, but another choice of orbitals often changes a share by 10 to 60% of itself, and typically moves a centre by 0.1 eV, or by 0.3 for an early metal's d and 0.7 for a metal's p."}, "notes": ["Our DFT code projects the states on free atoms' orbitals, made orthogonal by Löwdin's method, and our own script averages over energy, so counts and shares are approximate.", "A shell's centre is the mean energy of the middle 80% of its filled states, over all its element's atoms, and its marks are the means around their 10% and 90% points. Its count includes its share of the bonds, so a formally empty shell has one too.", "What a shell has below the lowest energy that is counted, as in the 2s bands of N, O and F, is left out, so its count can be short.", "Energies are from the valence-band top, and states are counted down to −12 eV, or −17 for Cs 5p. A shell may have gaps between its marks, so its centre is a mean and needn't be a level. Weight in a distant band can pull a mark far out, and the centre too.", "The shares of the highest filled and the lowest empty state are means over any states that are degenerate with them. Those within 0.3 eV can differ, since a flatter band nearby can outweigh that state.", "The empty d shell of Cs isn't projected on, so the other atoms' shares take in part of that weight.", "These states are calculated without spin–orbit coupling, which would split Cs 5p.", "The remaining notes are on the crystal's structure and ground state.", "The gap of a halide in r²SCAN is typically 25 to 35% too narrow, by our tests."], "caution": "Some of these results are doubtful; see the notes after them.", "values": {"filled_shells": {"Cs 5p": {"electrons_per_atom": 5.9, "centre_eV": -4.12, "lower_mark_eV": -4.7, "upper_mark_eV": -2.5}, "Al 3p": {"electrons_per_atom": 0.5, "centre_eV": -2.87, "lower_mark_eV": -4.3, "upper_mark_eV": -1.3}, "F 2p": {"electrons_per_atom": 5.7, "centre_eV": -1.33, "lower_mark_eV": -3.6, "upper_mark_eV": -0.2}}, "shares_within_0.3_eV_of_the_valence_band_top_percent": {"F 2p": 97, "the rest": 3}, "shares_within_0.3_eV_of_the_conduction_band_bottom_percent": {"F 2p": 1, "Al 3p": 1, "the rest": 98}, "shares_of_the_highest_filled_state_percent": {"F 2p": 93, "the rest": 7}, "shares_of_the_lowest_empty_state_percent": {"the rest": 99}}, "structure": {"cell": {"a": 6.252, "c": 14.503}, "sites": [["Cs", "2c", "1/3", "2/3", 0.25], ["Cs", "4f", "1/3", "2/3", 0.5645], ["Al", "4e", 0, 0, 0.1562], ["F", "6h", 0.874, 0.748, 0.25], ["F", "12k", 0.1415, 0.283, 0.0992]], "relaxed_in": "r²SCAN", "starting_structure": "a measured one from the Crystallography Open Database"}, "ground_state": {"method": "r²SCAN", "program": "our DFT code", "energy_above_hull_meV_per_atom": 0, "magnetic_order": "none"}, "notes_on_the_results": {"notes": ["The highest energy at which Cs 5p holds most of the states is −3.71 eV, with no empty range between that and the next filled states.", "The rest of the states lies in shells that aren't named, such as most elements' outer s, or in no orbital, as between the atoms. At the conduction-band bottom it is so large that the named shells are a poor description. Most metals' empty p shells aren't projected on, so their neighbours' counts and shares take in part of that weight."]}, "run_times": {"this_property": ["Our DFT code, r²SCAN single point with density of states (28 atoms, 75 k-points, 400-point k-mesh for the density of states): 25 s on 16 vCPUs (AMD EPYC)."]}}